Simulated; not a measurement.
{"formula": "Ti8CN7", "space_group": "Fm-3m", "property": "surface energy and work function", "of": {"face": "(3 1 1)", "terminations": ["half a plane of Ti, with 4 N at 0.63 Å beneath it as cut", "half a plane of Ti, with CN3 at 0.64 Å beneath it as cut"]}, "method": {"name": "r²SCAN on a slab", "program": "dft", "known_error": "In our r²SCAN tests, work functions were 0.2 eV too low on average and up to 0.7 (37 faces of 16 crystals), and five elements' mean surface energies within 21% of measurement; compounds' are untested."}, "notes": ["The surface stress is rough: in our test on one face of a metal, it went from 0.8 to 1.9 N/m with the mesh and the thickness.", "The cut leaves half of one plane on each side, and a face that ends in a whole plane can have very different values.", "The cut breaks 53.6 Ti–Ti (2.97 to 3.03 Å), 30.1 Ti–N (2.12 to 2.14 Å) and 3.3 Ti–C (2.10 Å) bonds per nm², for the two new faces together.", "The slab's two sides differ, so its energy and stress are their means, and any pair of numbers is in the order of the terminations.", "The slab is bare and stoichiometric. A learned potential (PET-OMat) chose its cut and starting positions, from which r²SCAN relaxed it, with its middle held. A reconstruction may have been missed, and no other thickness was tried."], "values": {"mean_surface_energy_J_per_m2": 2.73, "work_function_eV": [2.59, 2.55], "mean_tensile_surface_stress_averaged_over_directions_N_per_m": 0.9, "outer_atoms_move_out_from_slab_middle_A": [{"Ti": -0.18}, {"Ti": -0.19}]}, "structure": {"cell": {"a": 8.488}, "sites": [["Ti", "8c", 0.25, 0.25, 0.25], ["Ti", "24e", 0.2475, 0, 0], ["C", "4a", 0, 0, 0], ["N", "4b", 0.5, 0.5, 0.5], ["N", "24d", 0, 0.25, 0.25]], "relaxed_in": "r²SCAN", "starting_structure": "an ordered model of a disordered alloy, made by putting other elements into a structure from the Materials Project or the Crystallography Open Database and relaxing it with the learned potential PET-OMat", "slab": {"atoms": 64, "thickness_A": 10.2, "surface_cell": {"a": 6.0, "b": 10.4, "gamma": 106.8}}}, "ground_state": {"method": "r²SCAN", "program": "dft", "energy_above_hull_meV_per_atom": 1, "magnetic_order": "none"}, "notes_on_the_results": {"notes": ["Another cut of this face gives 2.5 J/m², as the mean of its two sides."]}, "run_times": {"this_property": ["The learned potential PET-OMat, first guess at the structure, which DFT may not use (16 atoms): 8 s on 4 vCPUs (Intel Xeon).", "The learned potential PET-OMat, screening and relaxations of candidate slabs, 4 runs: from 31 s (at most 112 atoms, 1 face) to 67 s (at most 200 atoms, 1 face) on 16 vCPUs, summing to 3.4 min.", "r²SCAN relaxation in a fixed cell, 4 runs (cell with vacuum): from 32 s (48 atoms, 36 k-points, 4 steps) to 3.2 min (64 atoms, 24 k-points, 5 steps) on 16 vCPUs, summing to 7.1 min.", "r²SCAN single point, 4 runs (cell with vacuum): from 26 s (48 atoms, 81 k-points) to 2.7 min (64 atoms, 54 k-points) on 16 vCPUs (AMD EPYC), summing to 6.7 min.", "r²SCAN single point, 3 runs (16 atoms): from 81 s (1,134 k-points) to 2.8 min (1,404 k-points) on 4 vCPUs (AMD EPYC), summing to 5.6 min.", "Together these used 5.0 vCPU-hours.", "These runs were for 4 cuts of its faces together."]}}